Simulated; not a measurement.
{"material": "amorphous Hf₀.₆Y₀.₄O₁.₈ on SiGe₃", "family": "amorphous insulators on silicon, germanium and other cubic channels", "design": {"channel": "SiGe3", "host": "Hf", "guest": "Y", "share": 0.4, "nitrogen": 0}, "what": "one cell of amorphous Hf₀.₆Y₀.₄O₁.₈", "formula": "Hf21Y14O63", "method": "Quenched from the melt with the learned potential PET-MAD, which also gave the vibrations, and relaxed with its cell in r²SCAN (our DFT code). The gap with vibrations is from one snapshot, so its difference from the gap at rest is noisy. A gap is at Γ. It passes over one filled level for every 20 anions, and up to as many empty ones that are spread over fewer than ten atoms. The optical permittivity is from r²SCAN in VASP.", "check_against_measurements": {"summary": "This method failed its check, against internal photoemission from one group on 12 channels and photoemission from seven groups on silicon. Between channels, a change in the insulator's conduction edge over the channel's valence edge was 0.68 eV off (root mean square), where 0.5 was allowed and predicting no change gives 0.70. A change of insulator was 0.69 eV off for electrons, against 0.64, and 0.87 for holes, against 0.92. Without silica, both were about twice as far off as predicting no change. Against internal photoemission, the conduction edges of insulators other than silica lay 0.5 eV too low on silicon, on average, and 0.5 eV too high on germanium. Barriers for holes were 0.7 eV too high on average, and Al₂O₃'s and HfO₂'s on silicon 0.9 to 2.3 eV too high. Nine of the alloy channels weren't compared, SiGe among them. The channel's gap, which the barrier for electrons subtracts, is unchecked, as are the density, the permittivity and the bonds.", "properties": {}}, "caveats": ["By our own rule, a cell is partly crystallised if its cations' strongest Bragg peak is over half a perfect crystal's. Glassy ones have 0.15 to 0.4 of it, and some lie between.", "The hybrid's gaps of these glasses can miss those of real films by about 2 eV either way. Silica's is 9.9 eV against a measured 8.9 (Afanas'ev and Stesmans, 2000)."], "quench_ps": 13.8, "partly_crystallised": false, "density_g_cm3": 6.99, "optical_permittivity_zz": 3.814, "gap_ev": {"r2scan": 4.444, "hse06": 5.475, "dielectric_dependent_pbe0": 6.335, "dielectric_dependent_pbe0_with_vibrations": 6.132}, "cations": {"Hf": {"anions_around": 5.952, "median_bond_angstrom": 2.092}, "Y": {"anions_around": 6.357, "median_bond_angstrom": 2.287}}, "largest_force_left_ev_angstrom": 0.021, "structure_from_learned_potential": {"lattice_angstrom": [[11.215, 0.0, 0.0], [0.0, 11.215, 0.0], [0.0, 0.0, 11.215]], "sites_fractional": [["O", 0.0875, 0.6184, 0.3694], ["Hf", 0.2291, 0.6382, 0.2191], ["Hf", 0.5106, 0.4025, 0.1479], ["O", 0.4888, 0.3307, 0.3184], ["Hf", 0.8056, 0.421, 0.1649], ["Hf", 0.1021, 0.7147, 0.9811], ["O", 0.914, 0.7737, 0.9725], ["O", 0.3092, 0.4474, 0.5341], ["Y", 0.1007, 0.099, 0.9036], ["O", 0.2888, 0.7374, 0.3578], ["O", 0.9744, 0.3717, 0.5374], ["O", 0.8834, 0.5509, 0.2522], ["O", 0.3754, 0.9087, 0.8291], ["O", 0.2801, 0.7504, 0.0653], ["Y", 0.8614, 0.1761, 0.728], ["Y", 0.4236, 0.9419, 0.4864], ["O", 0.4196, 0.5861, 0.168], ["O", 0.2897, 0.9896, 0.1408], ["O", 0.7051, 0.2528, 0.8219], ["Hf", 0.8326, 0.6028, 0.8825], ["O", 0.2599, 0.6677, 0.837], ["Hf", 0.583, 0.6795, 0.2558], ["O", 0.0301, 0.0397, 0.0727], ["O", 0.1894, 0.5434, 0.038], ["O", 0.8834, 0.4617, 0.7758], ["O", 0.3878, 0.2774, 0.0896], ["O", 0.5449, 0.82, 0.1513], ["O", 0.017, 0.1046, 0.4127], ["O", 0.998, 0.0419, 0.6574], ["Hf", 0.2426, 0.8315, 0.75], ["O", 0.5447, 0.0404, 0.8837], ["Hf", 0.4294, 0.0747, 0.7589], ["O", 0.6399, 0.5204, 0.2067], ["Hf", 0.8929, 0.9319, 0.0551], ["O", 0.7717, 0.3165, 0.3265], ["O", 0.1647, 0.28, 0.9928], ["O", 0.5025, 0.0647, 0.354], ["Y", 0.126, 0.9978, 0.243], ["Hf", 0.2868, 0.5448, 0.6858], ["O", 0.2772, 0.986, 0.6409], ["O", 0.9276, 0.8917, 0.2332], ["Y", 0.8732, 0.9737, 0.4197], ["Hf", 0.3298, 0.3048, 0.9189], ["O", 0.4687, 0.541, 0.699], ["Y", 0.1398, 0.4378, 0.4363], ["Y", 0.0469, 0.4101, 0.8935], ["O", 0.5223, 0.0655, 0.1235], ["Hf", 0.1257, 0.3413, 0.1627], ["O", 0.2275, 0.4596, 0.2606], ["O", 0.0702, 0.7168, 0.1621], ["Y", 0.659, 0.1423, 0.9918], ["Y", 0.6257, 0.1883, 0.4494], ["O", 0.4969, 0.716, 0.9185], ["O", 0.2389, 0.4225, 0.8072], ["O", 0.8598, 0.6728, 0.4827], ["O", 0.8038, 0.17, 0.5385], ["Y", 0.3703, 0.1431, 0.2329], ["Hf", 0.1644, 0.7288, 0.4893], ["O", 0.7892, 0.5354, 0.0291], ["Y", 0.9149, 0.875, 0.7424], ["O", 0.6663, 0.5296, 0.8134], ["O", 0.3037, 0.7232, 0.6102], ["Y", 0.4234, 0.9126, 0.0233], ["O", 0.8743, 0.0171, 0.8737], ["Hf", 0.9277, 0.7044, 0.2999], ["O", 0.1806, 0.1917, 0.2297], ["Hf", 0.6168, 0.9673, 0.2408], ["Hf", 0.9092, 0.259, 0.4174], ["O", 0.4504, 0.4504, 0.9637], ["Hf", 0.5959, 0.3736, 0.7559], ["Hf", 0.1264, 0.0021, 0.5373], ["Hf", 0.6895, 0.7615, 0.4963], ["O", 0.6067, 0.352, 0.5804], ["O", 0.5646, 0.779, 0.623], ["O", 0.0941, 0.8325, 0.6329], ["O", 0.7639, 0.7302, 0.7688], ["Hf", 0.5788, 0.6796, 0.7673], ["O", 0.5107, 0.0785, 0.5975], ["O", 0.7462, 0.7585, 0.2989], ["Y", 0.9262, 0.5394, 0.6093], ["O", 0.287, 0.1373, 0.8565], ["O", 0.1141, 0.8708, 0.8746], ["O", 0.7955, 0.8886, 0.5717], ["O", 0.6556, 0.3153, 0.0927], ["Hf", 0.3669, 0.6093, 0.9823], ["O", 0.257, 0.0222, 0.4067], ["O", 0.0127, 0.241, 0.8129], ["O", 0.0235, 0.3441, 0.3103], ["O", 0.5815, 0.6192, 0.4278], ["O", 0.019, 0.61, 0.8634], ["O", 0.962, 0.3678, 0.0789], ["O", 0.7377, 0.9964, 0.0964], ["Y", 0.4902, 0.4586, 0.4698], ["O", 0.1183, 0.5757, 0.5964], ["O", 0.0667, 0.8696, 0.4178], ["O", 0.4574, 0.2661, 0.7897], ["O", 0.7353, 0.0641, 0.3346], ["O", 0.5706, 0.8496, 0.3875]]}, "structure_after_r2scan": {"lattice_angstrom": [[11.524, -0.405, -0.067], [-0.405, 11.175, 0.179], [-0.067, 0.179, 11.086]], "sites_fractional": [["O", 0.0843, 0.6366, 0.3483], ["Hf", 0.2131, 0.6439, 0.2031], ["Hf", 0.5217, 0.4029, 0.1754], ["O", 0.5056, 0.3081, 0.3385], ["Hf", 0.8111, 0.4226, 0.1657], ["Hf", 0.0686, 0.7101, 0.9467], ["O", 0.8872, 0.7542, 0.9453], ["O", 0.3023, 0.4549, 0.5384], ["Y", 0.1099, 0.097, 0.8553], ["O", 0.292, 0.7272, 0.3443], ["O", 0.9822, 0.3933, 0.5461], ["O", 0.8945, 0.5796, 0.2043], ["O", 0.3464, 0.931, 0.8431], ["O", 0.3379, 0.7126, 0.0901], ["Y", 0.8543, 0.1628, 0.741], ["Y", 0.4428, 0.9057, 0.5089], ["O", 0.4635, 0.5427, 0.2805], ["O", 0.2989, 0.9634, 0.1282], ["O", 0.7168, 0.2411, 0.8379], ["Hf", 0.8066, 0.588, 0.866], ["O", 0.22, 0.6894, 0.8274], ["Hf", 0.5952, 0.6679, 0.2713], ["O", 0.0231, 0.0297, 0.0291], ["O", 0.1556, 0.5665, 0.0186], ["O", 0.8022, 0.4611, 0.732], ["O", 0.4174, 0.2619, 0.0972], ["O", 0.5721, 0.8051, 0.151], ["O", 0.9947, 0.1044, 0.4416], ["O", 0.0027, 0.0498, 0.6847], ["Hf", 0.227, 0.8543, 0.7414], ["O", 0.5372, 0.0379, 0.8924], ["Hf", 0.4233, 0.0951, 0.7774], ["O", 0.6654, 0.5343, 0.1825], ["Hf", 0.8728, 0.931, 0.0249], ["O", 0.8048, 0.3361, 0.3284], ["O", 0.1826, 0.317, 0.01], ["O", 0.496, 0.0388, 0.3651], ["Y", 0.123, 0.9579, 0.1864], ["Hf", 0.2908, 0.5725, 0.6685], ["O", 0.2305, 0.0372, 0.6773], ["O", 0.9249, 0.8748, 0.1931], ["Y", 0.8731, 0.9704, 0.3681], ["Hf", 0.347, 0.3224, 0.9393], ["O", 0.4683, 0.5759, 0.6552], ["Y", 0.1412, 0.4617, 0.4351], ["Y", 0.0241, 0.4047, 0.9379], ["O", 0.5244, 0.0433, 0.1328], ["Hf", 0.1293, 0.3066, 0.1877], ["O", 0.2134, 0.4633, 0.2442], ["O", 0.1013, 0.76, 0.1214], ["Y", 0.6459, 0.1504, 0.0082], ["Y", 0.61, 0.183, 0.4682], ["O", 0.4634, 0.7201, 0.8794], ["O", 0.2945, 0.4683, 0.8222], ["O", 0.8755, 0.6695, 0.4783], ["O", 0.7878, 0.1986, 0.5615], ["Y", 0.3777, 0.1154, 0.2288], ["Hf", 0.1728, 0.7635, 0.4632], ["O", 0.8443, 0.4663, 0.9849], ["Y", 0.9089, 0.8691, 0.7247], ["O", 0.6318, 0.5372, 0.8472], ["O", 0.3099, 0.7608, 0.6096], ["Y", 0.4377, 0.8917, 0.0225], ["O", 0.8356, 0.9893, 0.8518], ["Hf", 0.9282, 0.7148, 0.3018], ["O", 0.188, 0.1474, 0.2325], ["Hf", 0.6155, 0.9558, 0.2561], ["Hf", 0.91, 0.2659, 0.4435], ["O", 0.4267, 0.4777, 0.0273], ["Hf", 0.6363, 0.3718, 0.7586], ["Hf", 0.1112, 0.0122, 0.5408], ["Hf", 0.712, 0.7582, 0.5098], ["O", 0.5877, 0.3444, 0.5905], ["O", 0.5804, 0.8116, 0.6242], ["O", 0.0832, 0.843, 0.6145], ["O", 0.7619, 0.7063, 0.7122], ["Hf", 0.5692, 0.6838, 0.751], ["O", 0.4908, 0.0751, 0.6127], ["O", 0.7619, 0.7891, 0.3249], ["Y", 0.9369, 0.555, 0.62], ["O", 0.2888, 0.1678, 0.866], ["O", 0.0882, 0.871, 0.8545], ["O", 0.8249, 0.9009, 0.5479], ["O", 0.6608, 0.3185, 0.1112], ["Hf", 0.3353, 0.6056, 0.9532], ["O", 0.2515, 0.9441, 0.4569], ["O", 0.0031, 0.25, 0.8304], ["O", 0.0597, 0.3101, 0.3509], ["O", 0.6299, 0.6029, 0.4481], ["O", 0.986, 0.5923, 0.8218], ["O", 0.9705, 0.3368, 0.1217], ["O", 0.7476, 0.0104, 0.1031], ["Y", 0.4872, 0.4632, 0.4728], ["O", 0.1339, 0.6025, 0.5815], ["O", 0.0495, 0.8687, 0.3806], ["O", 0.4861, 0.2811, 0.8294], ["O", 0.7248, 0.0708, 0.3483], ["O", 0.5682, 0.8222, 0.3907]]}, "run_times": ["r²SCAN and HSE06 on the channel's crystal in our DFT code (8 atoms): 227 s on 16 vCPUs (AMD EPYC).", "melt, quench and vibrations of the glass with PET-MAD, 6 runs (98 atoms): 840 to 2,574 s each on 4 vCPUs (AMD EPYC, Intel Xeon).", "r²SCAN relaxation of the glass in our DFT code, 6 runs (98 atoms): 110 to 1,325 s each on 16 vCPUs (AMD EPYC, Intel Xeon).", "levels of the glass in our DFT code, once with HSE06 and twice with dielectric-dependent PBE0, 6 runs (98 atoms): 412 to 1,794 s each on 16 vCPUs (AMD EPYC, Intel Xeon).", "melt and quench of the insulator on the channel with PET-MAD, 10 runs (216 atoms): 558 to 993 s each on 16 vCPUs (AMD EPYC, Intel Xeon).", "r²SCAN relaxation of the stack in our DFT code, 10 runs (216 atoms): 238 to 813 s each on 16 vCPUs (AMD EPYC, Intel Xeon)."]}